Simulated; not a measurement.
{"formula": "SrAu4In", "space_group": "F-43m", "property": "electric field gradients and quadrupole couplings", "method": {"name": "r²SCAN", "program": "dft", "known_error": "These runs use's own PAW data, which differ from the ground state's."}, "notes": ["The gradients are for atoms at rest. Vzz is the tensor's principal value of largest size. A coupling is the size of eQVzz/h, for the isotope's tabulated quadrupole moment Q (Stone, IAEA, INDC(NDS)-0833, 2021).", "Spin–orbit coupling is left out, which can move the gradients at and beside Au and In. In our tests it moved some heavy elements' by next to nothing, and Bi's in Bi₂Se₃ by over half."], "values": {"sites": {"Sr": {"Vzz_1e21_V_per_m2": 0.0}, "Au": {"Vzz_1e21_V_per_m2": -23.0, "asymmetry": 0.0, "Vzz_axis": "along ⟨111⟩", "isotope": "197Au", "quadrupole_coupling_size_MHz": 305, "highest_NQR_line_MHz": 152}, "In": {"Vzz_1e21_V_per_m2": 0.0}}}, "structure": {"cell": {"a": 7.999}, "sites": [["Sr", "4a", 0, 0, 0], ["Au", "16e", 0.6246, 0.6246, 0.6246], ["In", "4c", 0.25, 0.25, 0.25]], "relaxed_in": "r²SCAN", "starting_structure": "a calculated one from the Alexandria database"}, "ground_state": {"method": "r²SCAN", "program": "dft", "energy_above_hull_meV_per_atom": 91, "magnetic_order": "none"}, "notes_on_the_results": {"notes": ["Among the atoms of Au, Vzz lies along 4 different directions.", "By Löwdin's projections in the DFT code, Au's d orbitals hold 9.71 electrons, and dxy + dx²−y² − (dxz + dyz)/2 − dz² is +0.01, with z along the axis of Vzz. These counts move charge from anions to cations, so they compare only between sites with like neighbours, and to about 0.03 electron. A positive imbalance makes Vzz more positive, but uneven p orbitals, which aren't counted, often outweigh it.", "The gradient at Au is less sure than the known error says. Those of linear gold(I) were 11 to 38% too small, and those of square-planar gold(III) up to 1.9 mm/s off, most of all where the measured one is near zero."]}, "run_times": {"this_property": ["r²SCAN single point with electric field gradients (6 atoms, 15×15×15 k-mesh): 62 s on 4 vCPUs (Intel Xeon).", "r²SCAN single point with electric field gradients on a coarser k-mesh as a check (6 atoms, 11×11×11 k-mesh): 26 s on 4 vCPUs (Intel Xeon).", "r²SCAN single point (6 atoms, 9×9×9 k-mesh): 15 s on 4 vCPUs (AMD EPYC).", "Together these used 6.9 vCPU-minutes."]}}